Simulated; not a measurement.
{"formula": "TaCrAlC", "space_group": "P6_3mc", "property": "relaxed structure and formation energy", "method": {"name": "r²SCAN", "program": "dft", "known_error": "On magnetic metals in our tests, it missed measured formation enthalpies by 0.08 eV per atom and volumes by 2% on average. Its competing phases and elements may have used any of our builds. Put on one zero, their energies agreed within 0.13 meV per atom in nine of ten, but about one magnetic run in fifty ended in another state."}, "notes": ["A learned potential took the relaxation's first steps, and DFT finished it. No distortion of lower symmetry was looked for, except any that an order of spins or orbitals brings, so the crystal may be unstable against one.", "The values with spin–orbit coupling rest on a further run, with no atom moved and the spins started along c. All the others leave it out.", "The hull is built from a list of measured and predicted phases of these elements, in the same method. Most of those were relaxed by a learned potential and then loosely by DFT, which in a few left the potential's cell as it was.", "In our tests the cohesive energies of 22 transition metals missed by 0.4 eV per atom on average, and a compound carries its elements' errors in proportion.", "The states at the Fermi level are averaged over about 0.1 eV.", "The formation energy is relative to bcc Ta, antiferromagnetic bcc Cr, fcc Al and graphite.", "Our list of phases has no other structure of this formula, so none was compared.", "r²SCAN puts the magnetic metals Cr, Fe and Co too low in energy beside many of their compounds, so one that has been made can seem unstable, most of all where that element is among its competing phases. In our tests, the formation energies of CoSb, Co₂P, Zr₂Co, HfCo₂, FeGe, FeSi and Cr₃Si lay about 0.1 to 0.2 eV per atom above measured ones, but those of Pt's alloys with Cr or Fe (CrPt₃, FePt, FePt₃ and Fe₃Pt) lay about as far below.", "A non-collinear magnetic order, of which none was calculated, may be lower.", "r²SCAN can give a metal moments that are too large, or that the real one lacks, and can choose the wrong order."], "caution": "Some of these results are doubtful; see the notes after them.", "structure": {"cell": {"a": 3.005, "c": 13.459}, "sites": [["Ta", "2b", "1/3", "2/3", 0], ["Cr", "2b", "1/3", "2/3", 0.3274], ["Al", "2b", "1/3", "2/3", 0.6683], ["C", "2a", 0, 0, 0.4017]], "relaxed_in": "r²SCAN", "before_relaxation": {"source": "a calculated one from the Open Quantum Materials Database", "space_group": "P6_3mc", "cell": {"a": 3.003, "c": 13.217}, "sites": [["Ta", "2b", "1/3", "2/3", 0], ["Cr", "2b", "1/3", "2/3", 0.3268], ["Al", "2b", "1/3", "2/3", 0.6741], ["C", "2a", 0, 0, 0.4005]]}}, "values": {"formation_energy_eV_per_atom": -0.31, "energy_above_hull_meV_per_atom": 150, "cohesive_energy_eV_per_atom": 5.97, "band_gap_eV": 0.0, "states_at_fermi_level_per_eV_per_atom": 0.34, "unenhanced_sommerfeld_coefficient_mJ_per_K2_per_mol_of_atoms": 0.8, "density_g_per_cm3": 8.58, "volume_Å3_per_atom": 13.15, "magnetic_order": "antiferromagnetic", "kind_of_order_is_decided_in_this_method": true, "net_moment_μB_per_formula_unit": 0.0, "formation_energy_with_spin_orbit_eV_per_atom": -0.312, "band_gap_with_spin_orbit_eV": 0.0, "states_at_fermi_level_with_spin_orbit_per_eV_per_atom": 0.34, "dimensions_of_bonding": 3, "is_polar": true, "nearest_neighbours_Å": {"Cr–C": 2.0, "Ta–C": 2.18, "Cr–Al": 2.76}, "neighbours": {"Ta": "3 C at 2.18 Å, 3 Al at 2.85 Å, 3 Cr at 2.90 Å and 6 Ta at 3.00 Å", "Cr": "3 C at 2.00 Å, 3 Al at 2.76 Å, 3 Ta at 2.90 Å and 6 Cr at 3.00 Å", "Al": "3 Cr at 2.76 Å, 3 Ta at 2.85 Å and 6 Al at 3.00 Å [anticuboctahedron]", "C": "3 Cr at 2.00 Å and 3 Ta at 2.18 Å [CCr₃Ta₃ octahedron, angles 87 to 97°]"}, "lowest_mixture_of_other_formulas": [{"formula": "CrAl", "space_group": "Pm-3m", "share_of_atoms": 0.5, "formation_energy_eV_per_atom": -0.232, "structure_is_by_analogy": true}, {"formula": "TaC", "space_group": "Fm-3m", "share_of_atoms": 0.5, "formation_energy_eV_per_atom": -0.688, "structure_is_from": "the Materials Project"}], "energy_above_that_mixture_meV_per_atom": 150}, "notes_on_the_results": {"notes": ["Through its 3 C, Ta shares edges with 3 Cr, and corners with 6 Ta (Ta–C–Ta 87°) and 3 Cr. Through its 3 C, Cr shares edges with 3 Ta, and corners with 3 Ta and 6 Cr (Cr–C–Cr 97°). That count leaves out Al.", "In its magnetic order, a distortion shifts atoms by up to 0.03 Å, which is averaged out in the structure that is given."]}, "run_times": {"relaxation_and_ground_state": ["The learned potential PET-OMat, first guess at the structure, which DFT may not use (8 atoms): 10 s on 4 vCPUs (AMD EPYC).", "r²SCAN single point, 13 runs (8 atoms): from 9 s (507 k-points, light settings) to 43 s (1,024 k-points, spin-polarised) on 4 vCPUs (Intel Xeon), summing to 4.4 min.", "r²SCAN single point, 13 runs (spin-polarised): from 9 s (16 atoms, 294 k-points, light settings) to 57 s (32 atoms, 144 k-points, light settings) on 16 vCPUs, summing to 5.8 min.", "r²SCAN relaxation, 8 runs (spin-polarised): from 5 s (8 atoms, 432 k-points, 6 steps) to 1.7 min (32 atoms, 108 k-points, 6 steps) on 16 vCPUs, summing to 6.8 min.", "r²SCAN single point with band energies (32 atoms, 256 k-points, bands at 132 k-points, spin-polarised): 4.0 min on 16 vCPUs (Intel Xeon).", "r²SCAN single point with density of states (32 atoms, 72 k-points, 576-point k-mesh for the density of states, spin-polarised): 1.7 min on 16 vCPUs (Intel Xeon).", "r²SCAN+SOC single point with density of states (32 atoms, 72 k-points, 576-point k-mesh for the density of states): 3.1 min on 16 vCPUs (Intel Xeon).", "Together these used 6.0 vCPU-hours."]}}